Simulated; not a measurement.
{"material": "amorphous Si₅₉H₃₄C₇ at 2.000 g/cm³", "nominal_atomic_percent": {"C": 7.0, "H": 34.0, "Si": 59.0}, "how_its_cells_were_made": "Learned potentials (NEPs) cooled 6 melts of about 129 atoms (starting temperature 2200 to 2400 K) at 5.1 to 21 K/ps, at the stated density. Of several coolings of each, the amorphous one of lowest energy was annealed by the learned potential PET-MAD. The amorphous ones were 6 from NEP89. VASP, in r²SCAN+rVV10 without spin, then relaxed each glass's atoms at 0 K. Springs hindered gas molecules from forming while it was hot. The density is an input. So fast a quench leaves far more dangling bonds than a real film has, and the composition may really crystallise or unmix.", "caution": "Some of these results are doubtful; see the notes after them.", "remarks": ["Some of these results are doubtful; see the notes after them."], "cell": "Number 3 of 6. One cell's values scatter about the glass's.", "atoms_in_the_cell": {"C": 9, "H": 44, "Si": 76}, "structure": {"method": "A learned potential's quench, last relaxed in r²SCAN+rVV10 by our DFT code.", "cubic_cell_side_angstrom": 12.383, "positions_angstrom": {"C": [[0.38, 9.06, 11.53], [2.21, 7.55, 5.33], [5.78, 12.23, 3.82], [5.33, 10.64, 0.98], [4.92, 9.32, 3.82], [2.53, 9.94, 1.89], [2.34, 6.38, 10.25], [2.99, 11.15, 2.73], [1.38, 9.48, 7.83]], "H": [[1.66, 6.82, 0.47], [2.76, 7.28, 10.7], [3.7, 5.31, 3.87], [2.7, 8.99, 2.41], [5.46, 9.66, 10.28], [0.36, 10.14, 11.62], [4.75, 5.55, 6.0], [2.52, 7.04, 4.42], [0.8, 5.28, 8.22], [1.22, 10.07, 8.73], [12.1, 9.18, 4.4], [3.44, 0.39, 5.2], [11.31, 8.67, 9.04], [1.42, 6.97, 5.81], [1.46, 11.51, 5.14], [1.27, 6.42, 10.46], [3.55, 8.97, 11.82], [0.87, 8.62, 0.01], [11.48, 6.96, 9.9], [3.06, 7.62, 6.01], [1.41, 8.42, 8.07], [2.33, 9.78, 7.38], [1.03, 7.25, 2.54], [1.84, 8.55, 5.1], [0.9, 8.78, 10.62], [2.01, 11.75, 10.37], [9.7, 5.46, 10.18], [4.04, 6.19, 8.14], [2.69, 12.08, 2.25], [8.01, 8.26, 8.49], [3.74, 8.47, 9.12], [2.47, 6.41, 9.17], [0.57, 9.67, 7.12], [11.74, 8.69, 11.48], [1.47, 9.99, 1.65], [4.12, 11.43, 9.74], [2.55, 11.14, 3.73], [3.94, 9.04, 4.19], [10.96, 4.53, 1.03], [11.47, 6.68, 7.05], [2.22, 1.36, 3.22], [1.03, 12.35, 7.72], [6.34, 7.78, 6.86], [5.54, 9.47, 4.71]], "Si": [[4.83, 10.94, 2.85], [6.1, 1.42, 2.84], [11.11, 5.89, 0.45], [9.32, 8.24, 5.16], [8.72, 4.88, 6.7], [8.62, 9.55, 10.7], [5.84, 2.03, 6.42], [4.35, 1.2, 11.61], [0.48, 2.72, 12.15], [11.96, 6.96, 2.43], [2.77, 2.62, 2.65], [7.48, 11.07, 6.52], [10.4, 6.37, 6.06], [10.95, 8.74, 3.54], [4.88, 0.12, 5.49], [9.18, 2.37, 1.16], [8.65, 0.49, 9.28], [10.76, 11.84, 9.44], [8.34, 10.92, 2.16], [2.46, 5.64, 0.88], [5.37, 4.69, 11.23], [10.44, 1.87, 3.06], [5.79, 7.98, 2.86], [3.58, 10.15, 0.33], [5.14, 1.82, 9.43], [2.98, 4.8, 11.09], [4.56, 2.27, 1.3], [5.51, 6.95, 11.57], [2.35, 3.61, 6.24], [5.32, 11.83, 8.94], [5.63, 4.34, 1.13], [10.2, 9.64, 8.96], [6.71, 7.55, 8.29], [7.42, 7.11, 4.28], [7.16, 11.38, 10.3], [3.69, 3.9, 4.35], [11.99, 0.42, 7.79], [11.75, 2.68, 7.44], [7.65, 0.64, 1.28], [9.52, 9.99, 6.74], [6.06, 12.07, 12.27], [7.46, 4.87, 4.76], [10.83, 11.84, 5.95], [0.33, 0.01, 4.72], [5.27, 10.69, 6.94], [5.94, 3.18, 4.42], [6.75, 9.39, 1.27], [2.57, 12.04, 11.72], [7.99, 1.2, 6.95], [11.06, 5.5, 3.99], [7.56, 7.95, 12.03], [12.05, 3.47, 3.6], [6.79, 3.53, 9.8], [5.07, 8.33, 9.76], [1.09, 3.88, 1.73], [8.98, 2.7, 9.94], [4.03, 2.91, 7.68], [0.6, 2.32, 5.44], [8.91, 5.72, 3.02], [8.85, 6.32, 0.69], [7.93, 4.32, 1.33], [10.54, 2.4, 11.67], [10.65, 10.52, 2.15], [0.63, 0.48, 0.44], [9.49, 2.93, 7.65], [11.18, 5.6, 10.41], [9.76, 10.73, 0.05], [1.85, 2.91, 10.26], [6.97, 5.25, 8.21], [11.93, 0.07, 2.52], [0.25, 4.19, 9.08], [11.03, 0.11, 11.63], [9.25, 0.84, 4.88], [4.64, 6.46, 1.41], [7.57, 11.72, 4.24], [4.78, 5.12, 7.42]]}}, "density": {"method": "It's an input.", "g_per_cm3": 2.0}, "pressure": {"method": "The static pressure at that density, in r²SCAN+rVV10 by our DFT code.", "known_error": "It was within 1.5 GPa of VASP's in 19 films. It depends on the quench, and isn't a prediction of a deposited film's stress.", "gpa": 1.9}, "thermal_conductivity": {"method": "Calculated by the harmonic theory of Allen and Feldman, in r²SCAN+rVV10 without spin, by our plane-wave PAW DFT code. That relaxed the cell's atoms again at its volume, to 0.003 eV/Å, and found its force constants by perturbation theory, at 500 eV and the k-point (¼, ¼, ¼). They were interpolated to 4×4×4 wavevectors. The long-ranged forces of the Born charges are left out in this cell, where the filled and empty levels at that k-point, which may be a defect's, lie within 0.5 eV, and the levels there are smeared by 0.05 eV. A mode's diffusivity sums its couplings to the others by the heat flux, and we gave that sum's delta function a Gaussian's standard deviation of 1.1 meV, which is four spacings of the lower half of the modes. The modes have Bose–Einstein statistics, and the structure is frozen at every temperature. Anharmonicity, the long free paths of sound waves, any electrons' heat and a film's interfaces are left out.", "known_error": "It failed its check, and can read far too low. For 17 films of silicon nitride, silicon and carbon at room temperature, it gave a median 0.7 of the measured value, and 0.4 to 1.0 for eight in ten. It told them apart no better than one constant does. Hydrogenated silicon came out at a third of the measured value, and a bulk diamond-like carbon at under a tenth. Three carbon films read 0.8 to 1.5 at room temperature, and 0.4 to 0.9 at 100 K.", "at_300_k_w_per_m_k": 0.473, "along_x_y_and_z_at_300_k_w_per_m_k": [0.437, 0.45, 0.533], "by_temperature_w_per_m_k": {"100 K": 0.297, "150 K": 0.378, "200 K": 0.425, "250 K": 0.455, "300 K": 0.473, "400 K": 0.495, "500 K": 0.506, "600 K": 0.512}}, "notes_on_the_results": {"caution": ["Some or all of this glass's cells have partly unmixed, into domains about as wide as a cell. So the values can depend on the cell's size, and needn't be a uniform glass's."], "remarks": ["The cells together hold free molecules, which a real film might lose: 2 C2H6, 16 CH4."]}, "run_times": ["r²SCAN+rVV10 relaxation, perturbation theory and Allen–Feldman sums in our DFT code (129 atoms): 2,651 s on 16 vCPUs (Intel Xeon)."]}